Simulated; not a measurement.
{"formula": "Ra4CaCu2O6(CO3)", "space_group": "Amm2", "property": "refractive index and optical absorption", "method": {"name": "r²SCAN by independent particles, moved to HSE06's gap, without excitons, local fields, phonons or spin–orbit coupling", "program": "dft"}, "notes": ["Coordinates of k are in the reciprocal axes of the conventional cell.", "The remaining notes are on the crystal's structure and ground state.", "Nearly all the compounds of Ra from which the hull is built are copies of like elements' compounds, so a missing competing phase is likelier than usual."], "caution": "Some of these results are doubtful; see the notes after them.", "structure": {"cell": {"a": 8.304, "b": 8.18, "c": 8.409}, "sites": [["Ra", "8f", 0.2376, 0.2471, 0], ["Ca", "2a", 0, 0, 0.2545], ["Cu", "2a", 0, 0, 0.7506], ["Cu", "2b", 0.5, 0, 0.2647], ["C", "2b", 0.5, 0, 0.7803], ["O", "2a", 0, 0, 0.5305], ["O", "2a", 0, 0, 0.9729], ["O", "2b", 0.5, 0, 0.9343], ["O", "4c", 0.2826, 0, 0.2617], ["O", "4c", 0.3644, 0, 0.7061], ["O", "4d", 0, 0.2241, 0.7508]], "relaxed_in": "r²SCAN", "starting_structure": "a guess, made by putting other elements into another crystal's structure, with its cell estimated from like compounds, by learned potentials and a fit to DFT's volumes"}, "values": {"refractive_index_at_long_wavelengths": 1.95, "electronic_permittivity": 3.81, "refractive_index_at_589_nm": 2.03, "refractive_index_at_589_nm_by_polarisation": {"along a": 1.95, "along b": 2.06, "along c": 2.09}, "birefringence_at_long_wavelengths": 0.099, "birefringence_at_589_nm": 0.146, "abbe_number": null, "onset_of_direct_absorption_at_1_per_μm_eV": 2.32, "onset_above_band_gap_eV": 0.38, "onset_of_direct_absorption_at_10_per_μm_eV": 3.73, "direct_absorption_at_589_nm_per_μm": 0, "efficiency_of_an_ideal_solar_cell_0.5_μm_thick_by_direct_absorption_percent": 9.3}, "ground_state": {"method": "r²SCAN", "program": "dft", "energy_above_hull_meV_per_atom": 0, "magnetic_order": "none"}, "notes_on_the_results": {"notes": ["The shift to HSE06's gap, of 1.54 eV, is probably set by d or f levels. It would then be false for the other transitions, and this spectrum far from the real one.", "Every transition is moved up by 1.54 eV, which makes the least direct gap 2.22 eV, as in HSE06. The band gap in HSE06 is 1.94 eV, and without phonons nothing is absorbed between the two.", "The transition across r²SCAN's least direct gap, at the zone-boundary point k = (0.5, 0, 0), is weak: its Kane energy 2|p|²/m is 0.02 eV, as a mean over polarisations (0.00 along a, 0.00 along b and 0.05 along c). No transition at that point up to 3.0 eV higher has a mean Kane energy of 1 eV.", "Some polarisation reaches 1 per μm at 2.24 eV, and at 2.41 eV all of them do, a spread of 0.17 eV. By axis, it is first reached at 2.41 eV along a, 2.32 eV along b and 2.24 eV along c.", "Up to 9 eV, the mean ε₂, smoothed by 0.1 eV, has peaks of 0.43 at 2.5 eV, 1.8 at 3.9 eV and 3.9 at 5.8 eV.", "The mean index rises by 0.0265 from 656 to 486 nm, for an Abbe number of 39.1, which doesn't count, since the crystal absorbs at or near those wavelengths.", "Sunlight (AM1.5G) offers 16.0 mA/cm² above the band gap of 1.94 eV, of which a film 500 nm thick on a mirror, with no reflection at its front, absorbs 6.3 by direct transitions. With only the radiative loss of a perfect absorber with that gap, a film's efficiency would be 9.3%. That is as uncertain as the absorption near the edge.", "The shift exceeds the gap that it corrects, so the strength of the absorption near the edge is uncertain. Local fields, which are strong in a molecule or a molecular ion, would lower the index most along its bonds, and can halve the birefringence, though they hardly changed a carbonate's.", "If this gap lies between the filled and the empty d levels of Cu, HSE06 may overstate it, since in pyrite it sets such levels over 1 eV farther apart than GW does (Zhang and Jiang, 2021, Front. Chem. 9, 747972). The onsets would then be too high, and the index too low.", "The onsets share the error of HSE06's gap. We have no test on such crystals, and in our one test on a compound with trivalent Cu, Ag or Au, the mixed-valent AgO, HSE06's gap was a few tenths of an eV narrower than the measured one, though it often overstates other metals' gaps between d levels.", "In hindsight, the test on AgO probably shows no error of HSE06's.", "The remaining notes are on the crystal's structure and ground state.", "In r²SCAN, a gap as narrow as this crystal's is often half the real one, or less."], "on_the_method": {"known_error": "In our test on pyrite, in which so large a shift was set by d levels, this method put the edge of absorption over 1 eV too high."}}, "run_times": {"this_property": ["HSE06 single point with band energies (17 atoms, 64 k-points, bands at 1 k-point): 40 s on 32 vCPUs (Intel Xeon).", "r²SCAN single point with independent-particle optics, 2 runs (17 atoms, 108 k-points): 2.2 min (1 k-point for the optics, 49 empty bands) and 24 min (83 empty bands, k·p interpolation between the k-points) on 4 vCPUs (Intel Xeon).", "Together these used 2.1 vCPU-hours."]}}